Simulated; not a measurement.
{"formula": "ZrPdSn", "space_group": "Pnma", "property": "plasma frequency and Fermi velocity", "method": {"name": "r²SCAN", "program": "The DFT code and BoltzTraP2 26.3.1", "known_error": "In our tests on 28 metals, its plasma frequencies missed the measured ones by 13% in the median and were mostly too high, most of all in the magnets Fe and FeSn, at 1.7 and 2.6 times the measured."}, "notes": ["BoltzTraP2 interpolated the bands from 2640 irreducible k-points. The sums over the Fermi surface are at 300 K, without spin–orbit coupling. The plasma frequency is Drude's, unscreened. All electrons are taken to have one mean free path λ, which isn't calculated. Correlations that make electrons heavier are left out."], "caution": "Some of these results are doubtful; see the notes after them.", "values": {"plasma_frequency_eV": 1.01, "rms_fermi_velocity_1e5_m_per_s": 2.84, "resistivity_times_mean_free_path_1e-16_ohm_m2": 144, "lowest_plasma_frequency_eV": 0.8, "highest_plasma_frequency_eV": 1.12, "resistivity_times_mean_free_path_along_best_axis_1e-16_ohm_m2": 117, "resistivity_times_mean_free_path_along_worst_axis_1e-16_ohm_m2": 220}, "structure": {"cell": {"a": 6.993, "b": 4.255, "c": 7.987}, "sites": [["Zr", "4c", -0.0248, 0.25, 0.1997], ["Pd", "4c", 0.3632, 0.25, 0.9363], ["Sn", "4c", 0.2513, 0.25, 0.6137]], "relaxed_in": "r²SCAN", "starting_structure": "a guess, made by putting other elements into another crystal's structure, and relaxing or resizing it with learned potentials"}, "ground_state": {"method": "r²SCAN", "program": "dft", "energy_above_hull_meV_per_atom": 139, "magnetic_order": "none"}, "notes_on_the_results": {"notes": ["The plasma frequency is 1.12 eV along c, 1.08 along b and 0.80 along a, with a root mean square of 1.01. On their own k-mesh, these sums have 0.096 states per eV and atom at the Fermi level.", "The resistivity times λ is 117 × 10⁻¹⁶ Ω m² along b, 128 along c and 220 along a, with a harmonic mean of 144.", "In this method it has few carriers, whose number rests on a slight overlap of the bands, so these figures are only rough.", "The remaining notes are on the crystal's structure and ground state.", "The crystal's relaxation moved far from the starting structure.", "The crystal lies 139 meV per atom above another structure of this formula, one from the Materials Project in space group F-43m."]}, "run_times": {"this_property": ["r²SCAN single point with band energies, 11 runs (12 atoms, 200 k-points): from 9 s (bands at 69 k-points) to 38 s (bands at 1,036 k-points) on 16 vCPUs, summing to 4.3 min.", "BoltzTraP2, band interpolation and Boltzmann transport, 5 runs (12 atoms, 6 bands): from 3 s (69 irreducible k-points) to 39 s (2,640 irreducible k-points) on 4 vCPUs (Intel Xeon), summing to 54 s.", "Together these used 73 vCPU-minutes."]}}